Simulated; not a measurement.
{"series": "On fluorides and fluorinated surfaces, a metal atom takes 4 NH₂ in exchange for the surface's halide", "what_changes": "the surface", "about": "These values are gathered from the members' own records, and the series may have further members that aren't given here. A pair of members is compared in the methods that have both. The methods disagree on it if two put it in opposite orders, each by more than any stated margin, and it's otherwise too close to tell if one is within that margin. Signs are counted likewise. A percentage is null where the mean size is within the margin. Agreement between methods doesn't show that they're right.", "quantities": [{"quantity": "the energy to take up the last ligand from its acid, in eV", "methods_and_checks": ["A model of a step in thermal atomic layer etching. Materials and reagents are varied systematically, so this pair needn't be a known or workable etch. Each value is the energy of its equation's right side less the left, so a large positive one is a very unfavourable step. What isn't in square brackets is a gas. Each gas is the one written molecule, though some would condense or form dimers, as those of Al and Ga do strongly. Plane-wave PAW DFT, with no zero-point terms. Learned potentials proposed the structures, r²SCAN+rVV10 converged them, and any other method is a single point on those. RPBE has no dispersion term, so can put a state that dispersion binds, as it does a large adsorbed molecule, far too high. This sort missed our check against the temperatures at which chlorosilanes and TiCl₄ begin to etch fluoride powders, which tests only an order. Over 17 cases, the energy of an atom's whole removal from one flat face in r²SCAN+rVV10 put 28 of 38 like pairs (74%) in the measured order, where the mark was 75% and chance gives 50%. Those cases rest on seven slabs, and no other ligand or sort of surface was tested. With two or more ligands on the atom, one search alone can miss a far lower form. "], "members": [{"member": "HfF₄(100)", "note": "[Hf with 3 NH₂] + NH₃ → [Hf with 4 NH₂] + HF.", "r²SCAN+rVV10": 1.23, "HSE06-D3(BJ)": 1.12, "rev-vdW-DF2": 1.18, "RPBE": 1.45, "ωB97M-V": 1.17}, {"member": "SnF₄(001)", "note": "[Sn with 3 NH₂] + NH₃ → [Sn with 4 NH₂] + HF. With 4 NH₂, 1 NH₂ lies under the surface, and no way there was calculated. So that state's energy isn't that of binding on top.", "r²SCAN+rVV10": 0.12, "HSE06-D3(BJ)": 0.19, "rev-vdW-DF2": -0.02, "RPBE": 0.51, "ωB97M-V": 0.08}, {"member": "fluorinated monoclinic HfO₂(-111), with 18.3 F per nm²", "note": "[Hf with 3 NH₂] + NH₃ → [Hf with 4 NH₂] + HF. It starts from a rebuilt surface, 1.19 eV below the prepared one in r²SCAN+rVV10, in which the Hf atom has already come out onto the surface, 6.3 Å from its site, and has 6 F as neighbours. An O and an F have also traded sites 8 Å from that atom, which gives 0.2 eV of that gain. With 3 NH₂, 1 of the surface's own O has changed site. That state's energy includes this, on which the methods can differ much. With 3 NH₂, the Hf atom has moved 6.5 Å from its place in the rebuilt surface. With 4 NH₂, 1 of the surface's own O has changed site. That state's energy includes this, on which the methods can differ much. With 4 NH₂, the Hf atom has moved 6.6 Å from its place in the rebuilt surface. The whole face can rebuild to a lower form. Its own record lists a doubt.", "r²SCAN+rVV10": 0.98, "HSE06-D3(BJ)": 0.81, "rev-vdW-DF2": 0.91, "RPBE": 1.12, "ωB97M-V": 0.88}, {"member": "fluorinated monoclinic ZrO₂(-111), with 18.0 F per nm²", "note": "[Zr with 3 NH₂] + NH₃ → [Zr with 4 NH₂] + HF. It starts from a rebuilt surface, 0.85 eV below the prepared one in r²SCAN+rVV10, in which the Zr atom has already come out onto the surface, 6.4 Å from its site, and has 6 F as neighbours. An O and an F have also traded sites 8 Å from that atom, which gives 0.2 eV of that gain. With 3 NH₂, 1 of the surface's own O has changed site. That state's energy includes this, on which the methods can differ much. With 3 NH₂, the Zr atom has moved 6.5 Å from its place in the rebuilt surface. With 4 NH₂, 1 of the surface's own O has changed site. That state's energy includes this, on which the methods can differ much. With 4 NH₂, the Zr atom has moved 6.7 Å from its place in the rebuilt surface. The whole face can rebuild to a lower form. Its own record lists a doubt.", "r²SCAN+rVV10": 1.01, "HSE06-D3(BJ)": 0.85, "rev-vdW-DF2": 0.95, "RPBE": 1.18, "ωB97M-V": 0.94}, {"member": "fluorinated rutile SnO₂(110), with 9.3 F per nm²", "note": "[Sn with 3 NH₂] + NH₃ → [Sn with 4 NH₂] + HF. With 3 NH₂, 2 of the surface's own O have changed site. That state's energy includes this, on which the methods can differ much. With 3 NH₂, the Sn atom has moved 4.8 Å from its site, and is already partly removed. On the surface SnN₄H₈ is held as a cation, with a Bader charge of +0.4. With 4 NH₂, 1 of the surface's own O has changed site. That state's energy includes this, on which the methods can differ much. With 4 NH₂, the Sn atom has moved 5.7 Å from its site, and is already partly removed. By a learned potential, the surface with 3 NH₂ on its Sn atom and 3 F fewer is metastable by about 3.1 eV. Its own record lists a doubt.", "r²SCAN+rVV10": 0.78, "HSE06-D3(BJ)": 0.64, "rev-vdW-DF2": 0.57, "RPBE": 0.66, "ωB97M-V": 0.72}, {"member": "β-ZrF₄(100)", "note": "[Zr with 3 NH₂] + NH₃ → [Zr with 4 NH₂] + HF. By a learned potential, the surface with 4 NH₂ on its Zr atom and 4 F fewer is metastable by about 0.9 eV.", "r²SCAN+rVV10": 1.27, "HSE06-D3(BJ)": 1.17, "rev-vdW-DF2": 1.24, "RPBE": 1.52, "ωB97M-V": 1.24}, {"member": "β-ZrF₄(100) with one added ZrF₄ unit", "note": "[Zr with 3 NH₂] + NH₃ → [Zr with 4 NH₂] + HF. It starts from a rebuilt surface, 0.06 eV below the prepared one in r²SCAN+rVV10, in which the Zr atom has 6 F as neighbours. HSE06-D3(BJ), rev-vdW-DF2 and above all RPBE put the prepared surface below the rebuilt one, which shifts their values wherever only one side is rebuilt. With 3 NH₂, the Zr atom has moved 2.9 Å from its place in the rebuilt surface. With 4 NH₂, the Zr atom has moved 2.9 Å from its place in the rebuilt surface. By a learned potential, the surface with 3 NH₂ on its Zr atom and 3 F fewer is metastable by about 1.2 eV.", "r²SCAN+rVV10": 0.77, "HSE06-D3(BJ)": 0.62, "rev-vdW-DF2": 0.71, "RPBE": 0.89, "ωB97M-V": 0.71}], "agreement": {"margin": 0.03, "all methods but RPBE": {"on_each_member's_sign": {"agree": 6, "disagree": 0, "too_close_to_tell": 1}, "on_each_pair's_order": {"agree": 19, "disagree": 0, "too_close_to_tell": 2}}, "all methods": {"on_each_member's_sign": {"agree": 6, "disagree": 0, "too_close_to_tell": 1}, "on_each_pair's_order": {"agree": 19, "disagree": 0, "too_close_to_tell": 2}}, "HSE06-D3(BJ) against r²SCAN+rVV10": {"on_each_member's_sign": {"agree": 7, "disagree": 0}, "on_each_pair's_order": {"agree": 19, "disagree": 0, "too_close_to_tell": 2}, "mean_difference": -0.109, "mean_absolute_difference_as_percent_of_the_mean_size": 14.6, "mean_absolute_difference_in_changes_between_members_as_percent_of_their_mean_size": 19.1}, "rev-vdW-DF2 against r²SCAN+rVV10": {"on_each_member's_sign": {"agree": 6, "disagree": 0, "too_close_to_tell": 1}, "on_each_pair's_order": {"agree": 19, "disagree": 0, "too_close_to_tell": 2}, "mean_difference": -0.0886, "mean_absolute_difference_as_percent_of_the_mean_size": 10.1, "mean_absolute_difference_in_changes_between_members_as_percent_of_their_mean_size": 15.9}, "ωB97M-V against r²SCAN+rVV10": {"on_each_member's_sign": {"agree": 7, "disagree": 0}, "on_each_pair's_order": {"agree": 19, "disagree": 0, "too_close_to_tell": 2}, "mean_difference": -0.06, "mean_absolute_difference_as_percent_of_the_mean_size": 6.8, "mean_absolute_difference_in_changes_between_members_as_percent_of_their_mean_size": 5.9}, "RPBE against r²SCAN+rVV10": {"on_each_member's_sign": {"agree": 7, "disagree": 0}, "on_each_pair's_order": {"agree": 19, "disagree": 0, "too_close_to_tell": 2}, "mean_difference": 0.167, "mean_absolute_difference_as_percent_of_the_mean_size": 22.9, "mean_absolute_difference_in_changes_between_members_as_percent_of_their_mean_size": 40.7}}}, {"quantity": "the energy for the atom to leave with its ligands, in eV", "methods_and_checks": ["A model of a step in thermal atomic layer etching. Materials and reagents are varied systematically, so this pair needn't be a known or workable etch. Each value is the energy of its equation's right side less the left, so a large positive one is a very unfavourable step. What isn't in square brackets is a gas. Each gas is the one written molecule, though some would condense or form dimers, as those of Al and Ga do strongly. Plane-wave PAW DFT, with no zero-point terms. Learned potentials proposed the structures, r²SCAN+rVV10 converged them, and any other method is a single point on those. RPBE has no dispersion term, so can put a state that dispersion binds, as it does a large adsorbed molecule, far too high. This sort missed our check against the temperatures at which chlorosilanes and TiCl₄ begin to etch fluoride powders, which tests only an order. Over 17 cases, the energy of an atom's whole removal from one flat face in r²SCAN+rVV10 put 28 of 38 like pairs (74%) in the measured order, where the mark was 75% and chance gives 50%. Those cases rest on seven slabs, and no other ligand or sort of surface was tested. With two or more ligands on the atom, one search alone can miss a far lower form. "], "members": [{"member": "HfF₄(100)", "note": "[Hf with 4 NH₂] → [vacancy] + Hf(NH₂)₄.", "r²SCAN+rVV10": 4.88, "HSE06-D3(BJ)": 4.57, "rev-vdW-DF2": 3.94, "RPBE": 1.51, "ωB97M-V": 4.93}, {"member": "SnF₄(001)", "note": "[Sn with 4 NH₂] → [vacancy] + Sn(NH₂)₄. With 4 NH₂, 1 NH₂ lies under the surface, and no way there was calculated. So that state's energy isn't that of binding on top.", "r²SCAN+rVV10": 6.35, "HSE06-D3(BJ)": 5.91, "rev-vdW-DF2": 5.62, "RPBE": 3.18, "ωB97M-V": 6.06}, {"member": "fluorinated monoclinic HfO₂(-111), with 18.3 F per nm²", "note": "[Hf with 4 NH₂] → [vacancy] + Hf(NH₂)₄. It starts from a rebuilt surface, 1.19 eV below the prepared one in r²SCAN+rVV10, in which the Hf atom has already come out onto the surface, 6.3 Å from its site, and has 6 F as neighbours. An O and an F have also traded sites 8 Å from that atom, which gives 0.2 eV of that gain. With 4 NH₂, 1 of the surface's own O has changed site. That state's energy includes this, on which the methods can differ much. With 4 NH₂, the Hf atom has moved 6.6 Å from its place in the rebuilt surface. The whole face can rebuild to a lower form. Its own record lists a doubt.", "r²SCAN+rVV10": 4.72, "HSE06-D3(BJ)": 4.62, "rev-vdW-DF2": 3.85, "RPBE": 1.09, "ωB97M-V": 4.93}, {"member": "fluorinated monoclinic ZrO₂(-111), with 18.0 F per nm²", "note": "[Zr with 4 NH₂] → [vacancy] + Zr(NH₂)₄. It starts from a rebuilt surface, 0.85 eV below the prepared one in r²SCAN+rVV10, in which the Zr atom has already come out onto the surface, 6.4 Å from its site, and has 6 F as neighbours. An O and an F have also traded sites 8 Å from that atom, which gives 0.2 eV of that gain. With 4 NH₂, 1 of the surface's own O has changed site. That state's energy includes this, on which the methods can differ much. With 4 NH₂, the Zr atom has moved 6.7 Å from its place in the rebuilt surface. The whole face can rebuild to a lower form. Its own record lists a doubt.", "r²SCAN+rVV10": 4.57, "HSE06-D3(BJ)": 4.58, "rev-vdW-DF2": 3.82, "RPBE": 1.04, "ωB97M-V": 4.78}, {"member": "fluorinated rutile SnO₂(110), with 9.3 F per nm²", "note": "[Sn with 4 NH₂] → [vacancy] + Sn(NH₂)₄. On the surface SnN₄H₈ is held as a cation, with a Bader charge of +0.4. With 4 NH₂, 1 of the surface's own O has changed site. That state's energy includes this, on which the methods can differ much. With 4 NH₂, the Sn atom has moved 5.7 Å from its site, and is already partly removed. By a learned potential, the surface with 4 NH₂ on its Sn atom and 4 F fewer is metastable by about 2.8 eV. Its own record lists a doubt.", "r²SCAN+rVV10": 4.04, "HSE06-D3(BJ)": 4.12, "rev-vdW-DF2": 3.62, "RPBE": 2.19, "ωB97M-V": 4.1}, {"member": "β-ZrF₄(100)", "note": "[Zr with 4 NH₂] → [vacancy] + Zr(NH₂)₄. By a learned potential, the surface with 4 NH₂ on its Zr atom and 4 F fewer is metastable by about 0.9 eV.", "r²SCAN+rVV10": 4.62, "HSE06-D3(BJ)": 4.36, "rev-vdW-DF2": 3.72, "RPBE": 1.25, "ωB97M-V": 4.64}, {"member": "β-ZrF₄(100) with one added ZrF₄ unit", "note": "[Zr with 4 NH₂] → [vacancy] + Zr(NH₂)₄. It starts from a rebuilt surface, 0.06 eV below the prepared one in r²SCAN+rVV10, in which the Zr atom has 6 F as neighbours. HSE06-D3(BJ), rev-vdW-DF2 and above all RPBE put the prepared surface below the rebuilt one, which shifts their values wherever only one side is rebuilt. With 4 NH₂, the Zr atom has moved 2.9 Å from its place in the rebuilt surface. By a learned potential, the surface with 4 NH₂ on its Zr atom and 4 F fewer is metastable by about 0.6 eV.", "r²SCAN+rVV10": 4.24, "HSE06-D3(BJ)": 3.93, "rev-vdW-DF2": 3.54, "RPBE": 1.06, "ωB97M-V": 4.22}], "agreement": {"margin": 0.03, "all methods but RPBE": {"on_each_member's_sign": {"agree": 7, "disagree": 0}, "on_each_pair's_order": {"agree": 16, "disagree": 3, "too_close_to_tell": 2}}, "all methods": {"on_each_member's_sign": {"agree": 7, "disagree": 0}, "on_each_pair's_order": {"agree": 9, "disagree": 8, "too_close_to_tell": 4}}, "HSE06-D3(BJ) against r²SCAN+rVV10": {"on_each_member's_sign": {"agree": 7, "disagree": 0}, "on_each_pair's_order": {"agree": 17, "disagree": 3, "too_close_to_tell": 1}, "mean_difference": -0.19, "mean_absolute_difference_as_percent_of_the_mean_size": 4.5, "mean_absolute_difference_in_changes_between_members_as_percent_of_their_mean_size": 28.8}, "rev-vdW-DF2 against r²SCAN+rVV10": {"on_each_member's_sign": {"agree": 7, "disagree": 0}, "on_each_pair's_order": {"agree": 18, "disagree": 2, "too_close_to_tell": 1}, "mean_difference": -0.759, "mean_absolute_difference_as_percent_of_the_mean_size": 15.9, "mean_absolute_difference_in_changes_between_members_as_percent_of_their_mean_size": 25.1}, "ωB97M-V against r²SCAN+rVV10": {"on_each_member's_sign": {"agree": 7, "disagree": 0}, "on_each_pair's_order": {"agree": 19, "disagree": 1, "too_close_to_tell": 1}, "mean_difference": 0.0343, "mean_absolute_difference_as_percent_of_the_mean_size": 2.6, "mean_absolute_difference_in_changes_between_members_as_percent_of_their_mean_size": 23.9}, "RPBE against r²SCAN+rVV10": {"on_each_member's_sign": {"agree": 7, "disagree": 0}, "on_each_pair's_order": {"agree": 13, "disagree": 6, "too_close_to_tell": 2}, "mean_difference": -3.16, "mean_absolute_difference_as_percent_of_the_mean_size": 66.1, "mean_absolute_difference_in_changes_between_members_as_percent_of_their_mean_size": 74.8}}}, {"quantity": "the energy of the whole removal from this site, in eV", "methods_and_checks": ["A model of a step in thermal atomic layer etching. Materials and reagents are varied systematically, so this pair needn't be a known or workable etch. Each value is the energy of its equation's right side less the left, so a large positive one is a very unfavourable step. What isn't in square brackets is a gas. Each gas is the one written molecule, though some would condense or form dimers, as those of Al and Ga do strongly. Plane-wave PAW DFT, with no zero-point terms. Learned potentials proposed the structures, r²SCAN+rVV10 converged them, and any other method is a single point on those. RPBE has no dispersion term, so can put a state that dispersion binds, as it does a large adsorbed molecule, far too high. This sort missed our check against the temperatures at which chlorosilanes and TiCl₄ begin to etch fluoride powders, which tests only an order. Over 17 cases, the energy of an atom's whole removal from one flat face in r²SCAN+rVV10 put 28 of 38 like pairs (74%) in the measured order, where the mark was 75% and chance gives 50%. Those cases rest on seven slabs, and no other ligand or sort of surface was tested. With two or more ligands on the atom, one search alone can miss a far lower form. "], "members": [{"member": "HfF₄(100)", "note": "[surface] + 4 NH₃ → [vacancy] + Hf(NH₂)₄ + 4 HF.", "r²SCAN+rVV10": 8.69, "HSE06-D3(BJ)": 7.96, "rev-vdW-DF2": 7.56, "RPBE": 5.83, "ωB97M-V": 8.52}, {"member": "SnF₄(001)", "note": "[surface] + 4 NH₃ → [vacancy] + Sn(NH₂)₄ + 4 HF.", "r²SCAN+rVV10": 6.84, "HSE06-D3(BJ)": 5.95, "rev-vdW-DF2": 5.36, "RPBE": 3.76, "ωB97M-V": 6.33}, {"member": "fluorinated monoclinic HfO₂(-111), with 18.3 F per nm²", "note": "[surface] + 4 NH₃ → [vacancy] + Hf(NH₂)₄ + 4 HF. It starts from a rebuilt surface, 1.19 eV below the prepared one in r²SCAN+rVV10, in which the Hf atom has already come out onto the surface, 6.3 Å from its site, and has 6 F as neighbours. An O and an F have also traded sites 8 Å from that atom, which gives 0.2 eV of that gain. The whole face can rebuild to a lower form. Its own record lists a doubt.", "r²SCAN+rVV10": 7.82, "HSE06-D3(BJ)": 7.32, "rev-vdW-DF2": 7.06, "RPBE": 6.05, "ωB97M-V": 7.7}, {"member": "fluorinated monoclinic ZrO₂(-111), with 18.0 F per nm²", "note": "[surface] + 4 NH₃ → [vacancy] + Zr(NH₂)₄ + 4 HF. It starts from a rebuilt surface, 0.85 eV below the prepared one in r²SCAN+rVV10, in which the Zr atom has already come out onto the surface, 6.4 Å from its site, and has 6 F as neighbours. An O and an F have also traded sites 8 Å from that atom, which gives 0.2 eV of that gain. The whole face can rebuild to a lower form. Its own record lists a doubt.", "r²SCAN+rVV10": 7.95, "HSE06-D3(BJ)": 7.44, "rev-vdW-DF2": 7.22, "RPBE": 6.17, "ωB97M-V": 7.82}, {"member": "fluorinated rutile SnO₂(110), with 9.3 F per nm²", "note": "[surface] + 4 NH₃ → [vacancy] + Sn(NH₂)₄ + 4 HF. Its own record lists a doubt.", "r²SCAN+rVV10": 8.23, "HSE06-D3(BJ)": 7.64, "rev-vdW-DF2": 6.77, "RPBE": 4.96, "ωB97M-V": 8.02}, {"member": "β-ZrF₄(100)", "note": "[surface] + 4 NH₃ → [vacancy] + Zr(NH₂)₄ + 4 HF.", "r²SCAN+rVV10": 8.74, "HSE06-D3(BJ)": 8.07, "rev-vdW-DF2": 7.69, "RPBE": 5.93, "ωB97M-V": 8.6}, {"member": "β-ZrF₄(100) with one added ZrF₄ unit", "note": "[surface] + 4 NH₃ → [vacancy] + Zr(NH₂)₄ + 4 HF. It starts from a rebuilt surface, 0.06 eV below the prepared one in r²SCAN+rVV10, in which the Zr atom has 6 F as neighbours. HSE06-D3(BJ), rev-vdW-DF2 and above all RPBE put the prepared surface below the rebuilt one, which shifts their values wherever only one side is rebuilt.", "r²SCAN+rVV10": 7.39, "HSE06-D3(BJ)": 6.51, "rev-vdW-DF2": 6.34, "RPBE": 4.41, "ωB97M-V": 7.23}], "agreement": {"margin": 0.03, "all methods but RPBE": {"on_each_member's_sign": {"agree": 7, "disagree": 0}, "on_each_pair's_order": {"agree": 19, "disagree": 2}}, "all methods": {"on_each_member's_sign": {"agree": 7, "disagree": 0}, "on_each_pair's_order": {"agree": 15, "disagree": 6}}, "HSE06-D3(BJ) against r²SCAN+rVV10": {"on_each_member's_sign": {"agree": 7, "disagree": 0}, "on_each_pair's_order": {"agree": 21, "disagree": 0}, "mean_difference": -0.681, "mean_absolute_difference_as_percent_of_the_mean_size": 8.6, "mean_absolute_difference_in_changes_between_members_as_percent_of_their_mean_size": 23.5}, "rev-vdW-DF2 against r²SCAN+rVV10": {"on_each_member's_sign": {"agree": 7, "disagree": 0}, "on_each_pair's_order": {"agree": 19, "disagree": 2}, "mean_difference": -1.09, "mean_absolute_difference_as_percent_of_the_mean_size": 13.8, "mean_absolute_difference_in_changes_between_members_as_percent_of_their_mean_size": 42.8}, "ωB97M-V against r²SCAN+rVV10": {"on_each_member's_sign": {"agree": 7, "disagree": 0}, "on_each_pair's_order": {"agree": 21, "disagree": 0}, "mean_difference": -0.206, "mean_absolute_difference_as_percent_of_the_mean_size": 2.6, "mean_absolute_difference_in_changes_between_members_as_percent_of_their_mean_size": 15.6}, "RPBE against r²SCAN+rVV10": {"on_each_member's_sign": {"agree": 7, "disagree": 0}, "on_each_pair's_order": {"agree": 15, "disagree": 6}, "mean_difference": -2.65, "mean_absolute_difference_as_percent_of_the_mean_size": 33.3, "mean_absolute_difference_in_changes_between_members_as_percent_of_their_mean_size": 83.5}}}, {"quantity": "the energy of the whole removal from the bulk crystal, in eV", "methods_and_checks": ["A model of a step in thermal atomic layer etching. Materials and reagents are varied systematically, so this pair needn't be a known or workable etch. Each value is the energy of its equation's right side less the left, so a large positive one is a very unfavourable step. What isn't in square brackets is a gas. Each gas is the one written molecule, though some would condense or form dimers, as those of Al and Ga do strongly. Plane-wave PAW DFT, with no zero-point terms. Learned potentials proposed the structures, r²SCAN+rVV10 converged them, and any other method is a single point on those. RPBE has no dispersion term, so can put a state that dispersion binds, as it does a large adsorbed molecule, far too high. This sort missed our check against the temperatures at which chlorosilanes and TiCl₄ begin to etch fluoride powders, which tests only an order. Over 17 cases, the energy of an atom's whole removal from one flat face in r²SCAN+rVV10 put 28 of 38 like pairs (74%) in the measured order, where the mark was 75% and chance gives 50%. Those cases rest on seven slabs, and no other ligand or sort of surface was tested. With two or more ligands on the atom, one search alone can miss a far lower form. "], "members": [{"member": "HfF₄(100)", "note": "[Hf's share of the crystal] + 4 NH₃ → Hf(NH₂)₄ + 4 HF. It doesn't depend on the face.", "r²SCAN+rVV10": 7.77, "HSE06-D3(BJ)": 7.11, "rev-vdW-DF2": 6.84, "RPBE": 5.51, "ωB97M-V": 7.6}, {"member": "SnF₄(001)", "note": "[Sn's share of the crystal] + 4 NH₃ → Sn(NH₂)₄ + 4 HF. It doesn't depend on the face.", "r²SCAN+rVV10": 4.41, "HSE06-D3(BJ)": 3.65, "rev-vdW-DF2": 3.54, "RPBE": 2.58, "ωB97M-V": 3.99}, {"member": "β-ZrF₄(100)", "note": "[Zr's share of the crystal] + 4 NH₃ → Zr(NH₂)₄ + 4 HF. It doesn't depend on the face.", "r²SCAN+rVV10": 7.89, "HSE06-D3(BJ)": 7.26, "rev-vdW-DF2": 7.01, "RPBE": 5.66, "ωB97M-V": 7.73}, {"member": "β-ZrF₄(100) with one added ZrF₄ unit", "note": "[Zr's share of the crystal] + 4 NH₃ → Zr(NH₂)₄ + 4 HF. It doesn't depend on the face.", "r²SCAN+rVV10": 7.89, "HSE06-D3(BJ)": 7.26, "rev-vdW-DF2": 7.01, "RPBE": 5.66, "ωB97M-V": 7.73}], "agreement": {"margin": 0.03, "all methods but RPBE": {"on_each_member's_sign": {"agree": 4, "disagree": 0}, "on_each_pair's_order": {"agree": 5, "disagree": 0, "too_close_to_tell": 1}}, "all methods": {"on_each_member's_sign": {"agree": 4, "disagree": 0}, "on_each_pair's_order": {"agree": 5, "disagree": 0, "too_close_to_tell": 1}}, "HSE06-D3(BJ) against r²SCAN+rVV10": {"on_each_member's_sign": {"agree": 4, "disagree": 0}, "on_each_pair's_order": {"agree": 5, "disagree": 0, "too_close_to_tell": 1}, "mean_difference": -0.67, "mean_absolute_difference_as_percent_of_the_mean_size": 9.6, "mean_absolute_difference_in_changes_between_members_as_percent_of_their_mean_size": 4.0}, "rev-vdW-DF2 against r²SCAN+rVV10": {"on_each_member's_sign": {"agree": 4, "disagree": 0}, "on_each_pair's_order": {"agree": 5, "disagree": 0, "too_close_to_tell": 1}, "mean_difference": -0.89, "mean_absolute_difference_as_percent_of_the_mean_size": 12.7, "mean_absolute_difference_in_changes_between_members_as_percent_of_their_mean_size": 1.7}, "ωB97M-V against r²SCAN+rVV10": {"on_each_member's_sign": {"agree": 4, "disagree": 0}, "on_each_pair's_order": {"agree": 5, "disagree": 0, "too_close_to_tell": 1}, "mean_difference": -0.227, "mean_absolute_difference_as_percent_of_the_mean_size": 3.3, "mean_absolute_difference_in_changes_between_members_as_percent_of_their_mean_size": 7.5}, "RPBE against r²SCAN+rVV10": {"on_each_member's_sign": {"agree": 4, "disagree": 0}, "on_each_pair's_order": {"agree": 5, "disagree": 0, "too_close_to_tell": 1}, "mean_difference": -2.14, "mean_absolute_difference_as_percent_of_the_mean_size": 30.6, "mean_absolute_difference_in_changes_between_members_as_percent_of_their_mean_size": 12.2}}}]}